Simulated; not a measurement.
{"formula": "Cu2Ti3Nb(PO4)6", "space_group": "R3", "property": "Bader charges", "method": {"name": "r²SCAN+U (U = 1.4 eV on Ti), with Bader's analysis of the density", "program": "our DFT code", "known_error": "In our tests on over 100 crystals, our DFT code's and VASP's mean charges of an element differed by 0.01 e in the median, and by about 0.3 e at most, in perchlorates, where our DFT code's match a calculation with all the electrons."}, "notes": ["Sites are numbered by element in the order of the structure's list, and are given only where an element's atoms differ by 0.05 e or more.", "A Bader charge is not an oxidation state: in a salt it's usually smaller, and in an alloy it also counts how the atoms share the space.", "Our own script averages the atoms' charges, and gives any maximum of the density on a bond between two like atoms of a non-metal or metalloid to those atoms.", "The remaining notes are on the crystal's structure and ground state.", "r²SCAN binds monovalent Cu in oxides too weakly against divalent Cu and the metal, by about 0.1 eV for each Cu atom in our test against measurement. So it makes Cu₂O unstable against CuO and Cu, though the real one is stable.", "r²SCAN+U can choose the wrong magnetic order, or give one to a crystal that really has none.", "A U can give moments to a compound with one d electron that really has none, as it does the metal SrVO₃, and VO₂, whose ions really pair."], "caution": "The crystal's structure or ground state is in some doubt; see the notes after the results.", "values": {"mean_charges_e": {"Cu": 0.89, "Ti": 2.4, "Nb": 2.95, "P": 3.91, "O": -1.47}, "charges_of_unlike_sites_e": {"Ti1": 2.5, "Ti2": 2.48, "Ti3": 2.22, "O1": -1.52, "O2": -1.46, "O3": -1.48, "O4": -1.45, "O5": -1.43, "O6": -1.47, "O7": -1.48, "O8": -1.51}, "mean_basin_volumes_Å3": {"Cu": 13.8, "Ti": 7.1, "Nb": 9.0, "P": 2.8, "O": 15.5}}, "structure": {"cell": {"a": 8.651, "c": 21.001}, "sites": [["Cu", "3a", 0, 0, 0.0004], ["Cu", "3a", 0, 0, 0.4974], ["Ti", "3a", 0, 0, 0.14], ["Ti", "3a", 0, 0, 0.3578], ["Ti", "3a", 0, 0, 0.6382], ["Nb", "3a", 0, 0, 0.8565], ["P", "9b", 0.0021, 0.715, 0.248], ["P", "9b", 0.0387, 0.3725, 0.4123], ["O", "9b", 0.0083, 0.2017, 0.6863], ["O", "9b", -0.0096, 0.8107, 0.1887], ["O", "9b", 0.0249, 0.1887, 0.4174], ["O", "9b", 0.0223, 0.832, 0.9167], ["O", "9b", 0.1456, 0.4779, 0.4722], ["O", "9b", 0.1497, 0.6736, 0.9748], ["O", "9b", 0.1639, 0.4835, 0.7468], ["O", "9b", 0.1678, 0.6978, 0.2429]], "relaxed_in": "r²SCAN+U (U = 1.4 eV on Ti)", "starting_structure": "a calculated one from the Materials Project"}, "ground_state": {"method": "r²SCAN+U", "program": "our DFT code", "energy_above_hull_meV_per_atom": 57, "magnetic_order": "ferromagnetic", "kind_of_order_is_decided_in_this_method": false}, "notes_on_the_results": {"notes": ["The remaining notes are on the crystal's structure and ground state.", "The magnetic order is undecided, since the lowest states are too close to rank with confidence. The spins lie 8.6 Å or more apart and hardly couple, so they would be paramagnetic at all but the lowest temperatures."]}, "run_times": {"this_property": ["Our DFT code, r²SCAN+U single point with Bader charges (36 atoms, 98 k-points, spin-polarised): 70 s on 16 vCPUs (AMD EPYC)."]}}